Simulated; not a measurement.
{"formula": "ZrAl3", "space_group": "I4/mmm", "property": "Seebeck coefficient against doping and temperature", "of": {"carriers": "electrons"}, "method": {"name": "Boltzmann equation at a constant relaxation time, on r²SCAN's bands with spin–orbit coupling", "program": "The DFT code and BoltzTraP2 26.3.1", "known_error": "In our tests on six undoped semimetals at 300 K, it had the wrong sign in four, and missed the measured coefficients by 9 to 177 μV/K. In later tests with the DFT code on ScAs and WSi₂, whose bands overlap by over 1 eV, it had the right signs, and missed their small coefficients by up to 7 μV/K. Our only test on a doped crystal whose bands overlap by over 0.1 eV in r²SCAN was Cu₃SbSe₄, which is really a semiconductor, and there it missed measured coefficients by up to 340 μV/K."}, "notes": ["Each mass is that of one parabolic band with as many electrons and the same conductivity or Seebeck coefficient. Those are of the electrons alone, and count the undoped crystal's own among them.", "The values without an axis are for grains of all orientations side by side.", "While one sign of carrier conducts, the coefficient depends on how the relaxation time changes with energy, and not on its length. The second set of values has scattering in proportion to the density of states, which in doped crystals missed measurements by more, nearly always falling short, and sometimes had the wrong sign. Among undoped semimetals it had the measured sign in CoSi, NbP, NbAs, TaAs and ScAs, but on r²SCAN's bands not in Fe₂VAl.", "Doping only moves the Fermi level in the static crystal's bands, which is crude at 10²¹ per cm³. Phonon drag and polarons are left out, and whether the crystal can be so doped or so heated isn't calculated."], "caution": "Some of these results are doubtful; see the notes after them.", "structure": {"cell": {"a": 4.001, "c": 17.23}, "sites": [["Zr", "4e", 0, 0, 0.1189], ["Al", "4c", 0, 0.5, 0], ["Al", "4d", 0, 0.5, 0.25], ["Al", "4e", 0, 0, 0.3746]], "relaxed_in": "r²SCAN", "starting_structure": "a measured one from the Crystallography Open Database"}, "values": {"seebeck_coefficient_microvolt_per_K": null}, "ground_state": {"method": "r²SCAN", "program": "dft", "energy_above_hull_meV_per_atom": 0, "magnetic_order": "none"}, "notes_on_the_results": {"notes": ["The interpolation puts a band edge 74 meV beyond every calculated level, which is more than our check allows. So the figures are only a guide, and aren't counted as this crystal's values.", "The undoped crystal's own electrons and holes change the coefficient by 10 μV/K or more up to 10²¹ per cm³ at 300 K, up to 10²¹ at 600 K and up to 10²¹ at 900 K, and the second set's often at heavier doping and lower temperature too. Those values, of which some even have their sign reversed, hang on the overlap, and on giving electrons and holes the same relaxation time.", "The bands have an overlap of 2.02 eV, against an overlap of 2.01 eV without spin–orbit coupling. A narrow gap or an overlap can change much with the method, and these results with it.", "Within 0.3 eV of their bottom, the conduction bands have minima at the zone-boundary point k = (0.5, 0.5, 0.5) (2 valleys) and at a point near k = (0.32, 0.31, 0.01) (4 valleys, 0.08 eV higher). Here k is in the reciprocal axes of the conventional cell. Valleys with a barrier of under 15 meV between them count as one.", "BoltzTraP2 interpolated the bands from 697 k-points that symmetry leaves distinct, and misses further points in and around the overlap by about 11 meV.", "If the real crystal has a gap, even HSE06 may leave it too narrow or closed, since the structure was relaxed without one, which can move the bonds that set it.", "The undoped values hang on the overlap, and the coefficient above all on the assumption that electrons and holes have the same relaxation time.", "No doping that was calculated gives the coefficient the carriers' own sign, so they have no power factor.", "The remaining notes are on the crystal's structure and ground state.", "Only estimates put some other structures of this formula higher, so one may still be lower. They rest on stored DFT results in the DFT code's r²SCAN."]}, "run_times": {"this_property": ["r²SCAN+SOC single point with band energies, 4 runs (8 atoms, 400 k-points): from 9 s (bands at 30 k-points) to 23 s (bands at 257 k-points) on 16 vCPUs (AMD EPYC), summing to 67 s.", "BoltzTraP2, band interpolation and Boltzmann transport (8 atoms, 15 bands, 697 irreducible k-points): 25 s on 4 vCPUs (AMD EPYC).", "BoltzTraP2, band interpolation and search for valleys (8 atoms, 15 bands, 697 irreducible k-points): 19 s on 4 vCPUs (AMD EPYC).", "Together these used 21 vCPU-minutes."]}}